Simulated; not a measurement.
{"film": "amorphous SnO₂", "guest": "Ti", "method": "Plane-wave PAW DFT in our DFT code, at Γ, in fixed periodic cells with one added atom of the guest. Many starts were proposed by a learned potential, and r²SCAN found every structure here, with a cutoff of 330 eV, coarse grids and a held total spin. Energies are single points at those structures, with a free spin and the program's search for lower electronic states, in r²SCAN, r²SCAN+rVV10 and PBEsol at 570 eV, and in HSE06 and DD-PBE0 at 510 eV. (The cutoffs are smooth, and the program's warnings quote their upper ends, 10% higher.) Another method may prefer another site, spin or path than r²SCAN's. DD-PBE0 is PBE0 with 1/ε∞ of exact exchange, here 0.23. A full shell with a wide gap was tested for a magnetic state only in r²SCAN. There is no spin–orbit coupling, and no thermal or zero-point term. A cell's highest filled and lowest empty Kohn–Sham levels are given where they lie at the guest, shifted for its images, which can put them outside the gap.", "cells": "The film is modelled by 6 periodic cells, with no surface, which were chosen from 8 for a low energy and a wide gap. First the learned potential PET-MAD-S 1.6 quenched them from the melt at a median rate of about 60 K/ps, with springs to keep hot anions from pairing. r²SCAN, in an earlier build of our DFT code, then aged each by keeping whichever of over 100 local disturbances lowered it, and r²SCAN+rVV10 relaxed it to zero stress. This record uses 2 of them.", "check_against_measurements": "We found no measured energy of solution or charge level to check these against. Ten ions' bonds in silica, two silicate glasses and As₂Se₃ were a mean of 3.7% from those in X-ray absorption, and mostly too long, which missed our mark of 3%. The measured ions have compensating charges nearby, which these lack, and six are in a glass of another composition.", "known_errors": "Cells scatter by a median 0.14 eV, and in 10 trials another seed's first search moved the stablest energy by a mean of 0.15 eV (each about 6% of a typical one), and at worst by 0.65 eV. In cells four times as large, 9 energies at charge +1 moved by a mean of 0.02 eV (about 1%), 16 at +2 by 0.10 eV (2%), and 10 at higher charges by 0.25 eV (5%), and at worst by 0.53 eV. About a tenth of charged sites have a potential that is centred away from the guest, and can be further off. VASP's r²SCAN, at the same structures, differed from 21 energies of solution by a mean of 0.04 eV (1.5%). A search twice as hard found a site over 0.1 eV lower for 16 of 81 charges, and ended that much higher for 3. Real films have rarer and deeper sites, and other defects, than a few small cells do, and their density may differ.", "film_alone": {"atoms_in_a_cell": {"O": 70, "Sn": 35}, "density_g_per_cm3": 6.86, "r²SCAN_permittivity_at_Γ_as_a_median_of_three_cells": {"static": 14.66, "optical": 4.26}, "gap_at_Γ_eV": {"r²SCAN": 1.22, "r²SCAN+rVV10": 1.19, "PBEsol": 0.62, "HSE06": 2.26, "DD-PBE0": 2.8}}, "definitions": "An energy of solution is that of moving one atom from its own crystal (hcp Ti, relaxed in each semilocal method on a dense mesh), or from the vacuum, to the lowest site found in a cell. Any electrons go to or from the middle of that method's gap. A real contact sets another Fermi level, and each eV higher adds the charge × 1 eV, so a negative energy needn't mean that the metal dissolves. A charge is the whole cell's, and needn't be the guest's oxidation state. Its images are corrected by Kumagai and Oba's scheme. Charges from 0 to +4 were tried. A learned potential relaxed over 100 starts in a cell, in its voids and its bonds, and at each charge r²SCAN relaxed the lowest few and some others. In cell 1 r²SCAN also started from low sites found there for Mn. In cell 2 r²SCAN also started from low sites found there for Mn. The guest replaces no atom, so a slow reaction with the film could end lower. A charge has values only if r²SCAN leaves no loose electron, hole or spin in the film in at least half of the cells, though the film's own bonds may take up or give a pair of electrons. A level under 0 or over the gap lies in a band. Two of the film's atoms count as bonded up to 0.33 Å over their covalent radii's sum, unless both are Si, Ge, B or P and they share two or more N, O or C neighbours. A bond is listed as broken or made only if their distance also changes by over 0.5 Å, and a metal's contacts with metals, Si or Ge aren't listed.", "stablest_charge_at_mid-gap": {"r²SCAN": "+4", "r²SCAN+rVV10": "+4", "PBEsol": "+4", "HSE06": "+4", "DD-PBE0": "+4"}, "its_mean_energy_of_solution_eV": {"from_its_crystal": {"r²SCAN": -11.61, "r²SCAN+rVV10": -11.77, "PBEsol": -11.2}, "from_the_free_atom": {"r²SCAN": -16.25, "r²SCAN+rVV10": -16.65, "PBEsol": -17.02, "HSE06": -17.21, "DD-PBE0": -17.22}}, "references'_moments_μB": {"the_free_atom": {"r²SCAN": 4.0, "r²SCAN+rVV10": 4.0, "PBEsol": 4.0, "HSE06": 2.0, "DD-PBE0": 2.0}}, "methods_agree_on": {"the_sign_from_its_crystal": true, "the_sign_from_the_free_atom": true}, "by_charge": {"+4": {"mean_from_its_crystal_eV": {"r²SCAN": -11.61, "r²SCAN+rVV10": -11.77, "PBEsol": -11.2}, "mean_from_the_free_atom_eV": {"r²SCAN": -16.25, "r²SCAN+rVV10": -16.65, "PBEsol": -17.02, "HSE06": -17.21, "DD-PBE0": -17.22}, "r²SCAN_lowest_sites": {"cell 1": {"from_its_crystal_eV": -11.69, "charge_correction_in_that_eV": 1.21, "film's_bonds_changed": {"broken": {"Sn–O": 37}, "made": {"Sn–O": 35}}, "neighbours_Å": "O 1.78, O 1.93, O 1.99, O 2.00, O 2.03, O 2.15", "guest's_Bader_charge_e": 2.33, "cell's_moment_μB": 0, "atoms_within_3.6_Å_of_the_guest_xyz": "O 0.95 0.12 1.50; O -1.60 -0.91 0.57; O 0.79 -1.52 -1.00; O 1.25 1.21 -0.99; O -1.05 0.59 -1.64; O -0.74 1.83 0.86; Sn -2.80 -0.24 -1.10; Sn 2.88 1.20 0.16; Sn 0.07 1.69 2.66; Sn 0.29 1.77 -2.72; O -3.23 1.24 0.20; Sn 2.46 -2.51 -0.17"}, "cell 2": {"from_its_crystal_eV": -11.53, "charge_correction_in_that_eV": 1.27, "film's_bonds_changed": {"broken": {"Sn–O": 27}, "made": {"Sn–O": 24}}, "neighbours_Å": "O 1.72, O 1.90, O 1.92, O 1.97, O 2.09, O 2.85", "guest's_Bader_charge_e": 2.31, "cell's_moment_μB": 0, "atoms_within_3.6_Å_of_the_guest_xyz": "O -0.13 -1.30 -1.12; O 1.86 -0.03 0.37; O -1.29 -0.62 1.28; O 0.32 1.94 0.05; O -1.71 0.80 -0.90; O 0.62 1.30 -2.46; O 0.58 1.49 2.51; Sn -3.01 -0.38 0.22; Sn -1.61 2.64 0.16; Sn 2.49 1.22 1.88; Sn 3.14 -1.01 -0.90; O 2.23 -2.64 -0.11; Sn 0.22 -1.70 -3.04; O 0.03 -2.95 1.91; O 2.07 -0.95 -2.67; Sn 0.88 3.11 -1.57"}}}}, "charges_with_no_value": {"0": "In r²SCAN an electron lies in the film, away from the guest, in most or all of the cells.", "+1": "In r²SCAN an electron lies in the film, away from the guest, in most or all of the cells.", "+2": "In r²SCAN an electron lies in the film, away from the guest, in most or all of the cells.", "+3": "In r²SCAN an electron lies in the film, away from the guest, in most or all of the cells."}, "doubts": ["Some of these results are doubtful; see the notes after them."], "notes_on_the_results": {"doubts": ["The search found the cell lower at mid-gap at charge +2 and +3, which has no value."]}, "run_times": ["the guest's starting places, by geometry alone, 2 runs: 5 s each on 4 vCPUs (AMD EPYC 9755).", "relaxations with a learned potential, and not DFT, 20 runs (106 atoms): 5 to 21 s each on one shared H100.", "relaxations at each charge, in r²SCAN at the searches' cutoff, in our DFT code, 2 runs (106 atoms): 53 to 58 s each on one H100.", "relaxations at each charge, in r²SCAN at the searches' cutoff, in our DFT code, 5 runs (106 atoms): 1 to 51 s each on 4 vCPUs (AMD EPYC 9755).", "relaxations of the film with the guest taken out, in r²SCAN at the searches' cutoff, in our DFT code, 4 runs (105 atoms): 172 to 535 s each on 4 vCPUs (AMD EPYC 9755).", "single points in r²SCAN, with the search for lower states, in our DFT code, 4 runs (105 atoms): 50 to 129 s each on 8 vCPUs (AMD EPYC 9755).", "single points in r²SCAN, then r²SCAN+rVV10, then PBEsol, with the search for lower states, in our DFT code, 4 runs (105 to 106 atoms): 126 to 205 s each on 8 vCPUs (AMD EPYC, AMD EPYC 9755).", "single points in HSE06, then DD-PBE0, with the search for lower states, in our DFT code, 2 runs (105 atoms): 25 to 34 s each on one H200.", "single points in HSE06, then DD-PBE0, with the search for lower states, in our DFT code, 2 runs (106 atoms): 30 to 33 s each on one H100.", "the free atom in r²SCAN, in our DFT code (1 atoms): 245 s on 8 vCPUs (AMD EPYC).", "the free atom in r²SCAN+rVV10, in our DFT code (1 atoms): 95 s on 8 vCPUs (AMD EPYC).", "the free atom in PBEsol, in our DFT code (1 atoms): 60 s on 8 vCPUs (AMD EPYC).", "the free atom in HSE06, in our DFT code (1 atoms): 80 s on 8 vCPUs (AMD EPYC).", "the free atom in DD-PBE0, in our DFT code (1 atoms): 108 s on 8 vCPUs (AMD EPYC).", "the guest's own crystal, relaxed in r²SCAN, in our DFT code (2 atoms): 14 s on 8 vCPUs (AMD EPYC).", "the guest's own crystal, relaxed in r²SCAN+rVV10, in our DFT code (2 atoms): 18 s on 8 vCPUs (AMD EPYC).", "the guest's own crystal, relaxed in PBEsol, in our DFT code (2 atoms): 10 s on 8 vCPUs (AMD EPYC)."]}